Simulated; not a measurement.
{"formula": "Y7Co4InGe12", "space_group": "P4/m", "property": "relaxed structure and formation energy", "method": {"name": "r²SCAN", "program": "dft", "known_error": "On alloys and other crystals with few anions or none in our tests, it missed measured formation enthalpies by 0.05 eV per atom and volumes by 1.5% on average. Its competing phases and elements may have used any of our builds. Put on one zero, their energies agreed within 0.13 meV per atom in nine of ten, but about one magnetic run in fifty ended in another state."}, "notes": ["A learned potential took the relaxation's first steps, and DFT finished it. No distortion of lower symmetry was looked for, except any that an order of spins or orbitals brings, so the crystal may be unstable against one.", "The hull is built from a list of measured and predicted phases of these elements, in the same method. Most of those were relaxed by a learned potential and then loosely by DFT, which in a few left the potential's cell as it was.", "In our tests the cohesive energies of 22 transition metals missed by 0.4 eV per atom on average, and a compound carries its elements' errors in proportion.", "The states at the Fermi level are averaged over about 0.1 eV.", "A label such as Y1 counts that element's sites, in the structure's order.", "Our list of phases has no other structure of this formula, so none was compared.", "r²SCAN puts the magnetic metals Cr, Fe and Co too low in energy beside many of their compounds, so one that has been made can seem unstable, most of all where that element is among its competing phases. In our tests, the formation energies of CoSb, Co₂P, Zr₂Co, HfCo₂, FeGe, FeSi and Cr₃Si lay about 0.1 to 0.2 eV per atom above measured ones, but those of Pt's alloys with Cr or Fe (CrPt₃, FePt, FePt₃ and Fe₃Pt) lay about as far below."], "structure": {"cell": {"a": 10.344, "c": 4.179}, "sites": [["Y", "1a", 0, 0, 0], ["Y", "2f", 0, 0.5, 0.5], ["Y", "4k", 0.3211, 0.3259, 0.5], ["Co", "4j", 0.1171, 0.7231, 0], ["In", "1c", 0.5, 0.5, 0], ["Ge", "4j", 0.1123, 0.2864, 0], ["Ge", "4j", 0.2122, 0.5153, 0], ["Ge", "4k", 0.0644, 0.8032, 0.5]], "relaxed_in": "r²SCAN", "before_relaxation": {"source": "a guess, made by putting other elements into another crystal's structure, and relaxing or resizing it with learned potentials", "space_group": "P4/m", "cell": {"a": 10.349, "c": 4.178}, "sites": [["Y", "1a", 0, 0, 0], ["Y", "2f", 0, 0.5, 0.5], ["Y", "4k", 0.3207, 0.3276, 0.5], ["Co", "4j", 0.1179, 0.724, 0], ["In", "1c", 0.5, 0.5, 0], ["Ge", "4j", 0.1114, 0.287, 0], ["Ge", "4j", 0.2123, 0.5171, 0], ["Ge", "4k", 0.0675, 0.8055, 0.5]]}}, "values": {"formation_energy_eV_per_atom": -0.683, "energy_above_hull_meV_per_atom": 0, "cohesive_energy_eV_per_atom": 4.71, "band_gap_eV": 0.0, "states_at_fermi_level_per_eV_per_atom": 0.43, "unenhanced_sommerfeld_coefficient_mJ_per_K2_per_mol_of_atoms": 1.0, "density_g_per_cm3": 6.85, "volume_Å3_per_atom": 18.63, "magnetic_order": "none", "dimensions_of_bonding": 3, "is_polar": false, "nearest_neighbours_Å": {"Co–Ge": 2.31, "Y–Ge": 2.94, "In–Ge": 2.98}, "neighbours": {"Y1": "12 Ge (8 at 2.99 and 4 at 3.18 Å) and 4 Co at 3.11 Å", "Y2": "10 Ge (4 at 3.03, 2 at 3.21 and 4 at 3.26 Å) and 4 Co at 3.34 Å", "Y3": "7 Ge at 2.94 to 3.08 Å, 2 Co at 3.04 Å, 2 In at 3.32 Å and 2 Y at 3.65 Å", "Co": "5 Ge at 2.31 to 2.44 Å and 5 Y (2 at 3.04, 1 at 3.11 and 2 at 3.34 Å)", "In": "4 Ge at 2.98 Å and 8 Y at 3.32 Å", "Ge1": "2 Co at 2.37 and 2.44 Å, 1 Ge at 2.58 Å and 5 Y (2 at 3.03, 1 at 3.18 and 2 at 3.26 Å) [4 more Ge at 2.93 to 3.23 Å]", "Ge2": "1 Co at 2.36 Å, 1 Ge at 2.58 Å (Co–Ge–Ge 132°), 6 Y (2 at 2.94, 2 at 3.03 and 2 at 3.08 Å) and 1 In at 2.98 Å", "Ge3": "2 Co at 2.31 Å (129° apart), 4 Ge (2 at 2.93 and 2 at 3.03 Å) and 4 Y (3 at 2.99 and 1 at 3.21 Å)"}, "lowest_mixture_of_other_formulas": [{"formula": "Y3CoGe6", "space_group": "Cmcm", "share_of_atoms": 0.556, "formation_energy_eV_per_atom": -0.683, "structure_is_from": "our own calculations"}, {"formula": "YCo2Ge2", "space_group": "I4/mmm", "share_of_atoms": 0.278, "formation_energy_eV_per_atom": -0.557, "structure_is_from": "the Materials Project"}, {"formula": "YGe", "space_group": "Cmcm", "share_of_atoms": 0.111, "formation_energy_eV_per_atom": -0.977, "structure_is_from": "the Materials Project"}, {"formula": "YIn3", "space_group": "Pm-3m", "share_of_atoms": 0.056, "formation_energy_eV_per_atom": -0.528, "structure_is_from": "the Materials Project"}], "energy_above_that_mixture_meV_per_atom": -11}, "notes_on_the_results": {"notes": ["The formation energy is relative to hcp Y (ferromagnetic in r²SCAN, unlike the real metal; the moments lower that metal by about 40 meV per Y atom), ferromagnetic fcc Co (lower in r²SCAN than its usual form), tetragonal In and diamond Ge.", "The relaxed crystal is itself among the listed phases, one built by analogy with a form of Dy₇Co₄InGe₁₂.", "No lower state came from starting with parallel or opposed spins."]}, "run_times": {"relaxation_and_ground_state": ["The learned potential PET-OMat, first guess at the structure, which DFT may not use (24 atoms): 8 s on 4 vCPUs (Intel Xeon).", "r²SCAN single point, 2 runs (24 atoms): 23 s (80 k-points, light settings) and 77 s (24 k-points, spin-polarised) on 4 vCPUs (Intel Xeon).", "r²SCAN single point, 12 runs: from 8 s (24 atoms, 108 k-points, light settings) to 36 s (48 atoms, 40 k-points, spin-polarised, light settings) on 16 vCPUs, summing to 4.5 min.", "r²SCAN relaxation (24 atoms, 90 k-points, 5 steps): 12 s on 16 vCPUs (AMD EPYC).", "r²SCAN single point with band energies (24 atoms, 108 k-points, bands at 97 k-points): 31 s on 16 vCPUs (AMD EPYC).", "Together these used 91 vCPU-minutes."]}}